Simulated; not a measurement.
{"formula": "Fe3Pt4Zn", "space_group": "Pmmm", "property": "magnetocrystalline anisotropy and orbital moments", "method": {"name": "r²SCAN with spin–orbit coupling, in the projected form, by second variation, summed by tetrahedra", "program": "dft", "known_error": "On 20 ferromagnetic metals in our tests, given their measured structures and orders, it had the measured easy direction for 16 and the anisotropy constant within a factor of two for 10, but another order can reverse its sign. r²SCAN has no unique form for spins that can tilt. On 60 random magnets with small cells, in the DFT code but with smearing, older PAW data and coarser k-meshes, the spin–orbit part in its multicollinear form, which we trust less, differed from the projected form's by a median of 21%, and had the other sign for 6. In the projected form, second variation came within 10% of self-consistent runs for 56 of the 58 of those that had both."}, "notes": ["With so heavy an element, second variation can be a third off a self-consistent result.", "The anisotropy is for 0 K, and includes the dipolar energy. We haven't tested the orbital moments against measurements.", "The remaining notes are on the crystal's structure and ground state.", "r²SCAN puts the magnetic metals Cr, Fe and Co too low in energy beside many of their compounds, so one that has been made can seem unstable, most of all where that element is among its competing phases.", "r²SCAN can give a metal moments that are too large, or that the real one lacks, and can choose the wrong order."], "caution": "The crystal's structure or ground state is in some doubt; see the notes after the results.", "values": {"anisotropy_constant_MJ_per_m3": 0.69, "anisotropy_energy_meV_per_magnetic_atom": 0.16, "easy_axis": "b", "hard_axis": "a", "direction_is_clear_of_the_k_point_error": true, "orbital_moments_μB": {"spins along b": {"Fe1": 0.045, "Fe2": 0.049}, "spins along c": {"Fe1": 0.047, "Fe2": 0.054}}}, "structure": {"cell": {"a": 3.581, "b": 3.959, "c": 7.917}, "sites": [["Fe", "1a", 0, 0, 0], ["Fe", "2r", 0, 0.5, 0.25], ["Pt", "1f", 0.5, 0.5, 0], ["Pt", "1h", 0.5, 0.5, 0.5], ["Pt", "2s", 0.5, 0, 0.247], ["Zn", "1c", 0, 0, 0.5]], "relaxed_in": "r²SCAN", "starting_structure": "a calculated one from the Alexandria database"}, "ground_state": {"method": "r²SCAN", "program": "dft", "energy_above_hull_meV_per_atom": 35, "magnetic_order": "antiferromagnetic"}, "notes_on_the_results": {"notes": ["In the calculated order, spins are opposed in all of the Fe1–Fe2 pairs at 2.80 Å and in all of the Fe1–Fe1 pairs at 3.58 Å. An element's sites are numbered as they come in the structure. The real crystal's pattern can be another.", "Spin–orbit coupling is added to the collinear state by second variation. In r²SCAN the spin moments within atomic spheres are Fe1 ±3.35, Fe2 ±3.36 μB.", "The easiest direction is b. Spins along c cost 0.160 meV per magnetic atom more, and along a, the hardest, 2.723. The barrier between the first two is K = 0.69 MJ/m³, to within about 0.10 from the k-points and how they are summed.", "In meV per magnetic atom, the energy along c less that along b is made of +0.204 from spin–orbit coupling in second variation with smearing, −0.049 from removing the smearing and +0.005 from the dipolar fields between the atoms (without a sample's shape). Half the change in each element's spin–orbit energy is Fe +0.008, Pt +0.198, Zn +0.003. That splits what two elements cause together equally between them, and would add up to the first part if second order were exact.", "Orbital moments are means over a site's atoms, projected on orthogonalised (Löwdin) atomic orbitals, in second variation, and positive where parallel to the atom's spin.", "The dipolar part is summed over the spin density of the run without spin–orbit coupling. It leaves out each atom's field on itself, taking an atom to be all the points that lie nearest to it.", "In its projected form, r²SCAN sees the spin density only along the direction that is being tested, so a tilt of the spins away from that direction has no exchange field.", "The finest k-mesh has 6,750 points. The directions' energies are summed on it by tetrahedra, which have no smearing but converge more slowly with the k-mesh. The density, the spin and orbital moments and the elements' shares have a Gaussian smearing of 0.1 eV. The PAW data and the cutoff, of 627 eV, are the defaults of the DFT code.", "The remaining notes are on the crystal's structure and ground state.", "Against the structure on which the magnetic orders were first compared, the lowest one's relaxation strains the crystal by up to 1.8% and shifts atoms by up to 0.05 Å."]}, "run_times": {"this_property": ["r²SCAN single point (16 atoms, 250 k-points, spin-polarised): 47 s on 8 vCPUs (Intel Xeon).", "NumPy and SciPy, dipolar sum over the spin density: 9 s on 8 vCPUs (Intel Xeon).", "r²SCAN single point with force-theorem magnetic anisotropy, continued from the converged state, 2 runs (16 atoms, 250 k-points, spin-polarised): 13 min (2,000-point k-mesh for the non-self-consistent bands) and 29 min (6,750-point k-mesh for the non-self-consistent bands) on 8 vCPUs (Intel Xeon).", "Together these used 5.7 vCPU-hours."]}}